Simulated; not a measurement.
{"formula": "Cs4PbBr6", "space_group": "R-3c", "property": "the gap in a hybrid made for molecules, with unscreened exchange at long range", "method": {"name": "a long-range corrected hybrid, starting from the crystal as relaxed in r²SCAN+rVV10", "program": "dft", "settings": {"hybrid": "CAM-B3LYP"}, "run_in": "CAM-B3LYP", "as_run": ["The DFT code calculated the crystal as relaxed in r²SCAN+rVV10, with no atom moved, in CAM-B3LYP, which has 19% exact exchange at short range and 65% at long range, with parameters fitted to molecules."], "in_general": "CAM-B3LYP (Yanai et al., 2004) and LC-ωPBE (Vydrov and Scuseria, 2006) lack a crystal's screening. Spin–orbit coupling and zero-point motion are left out. Allowing for those, in our tests CAM-B3LYP's gaps were 1 to 3 eV too wide in semiconductors and main-group oxides, and LC-ωPBE's 4 to 5, reaching 5 and 7 with partly filled d shells. CAM-B3LYP was within about 1 eV in alkali halides and alkaline-earth fluorides. The DFT code gives the levels and the moments. Our own scripts find the band edges, taking levels between the k-mesh's points from a like hybrid of shorter range.", "caveats": ["Spin–orbit coupling, which is left out, may narrow this gap. In our tests on 186 insulators with lead, pooled over methods from PBE and r²SCAN to hybrids and G₀W₀, it took 0.3 eV off the gap in the median, and up to 1.4."]}, "notes": ["The DFT code calculated the crystal as relaxed in r²SCAN+rVV10, with no atom moved, in CAM-B3LYP, which has 19% exact exchange at short range and 65% at long range, with parameters fitted to molecules."], "structure": {"cell": {"a": 13.597, "c": 17.244}, "sites": [["Cs", "6a", 0, 0, 0.25], ["Cs", "18e", 0.3769, 0, 0.25], ["Pb", "6b", 0, 0, 0], ["Br", "36f", 0.0297, 0.1948, 0.398]], "relaxed_in": "r²SCAN+rVV10", "starting_structure": "a measured one from the Crystallography Open Database"}, "values": {"band_gap_by_CAM-B3LYP_in_eV": 7.42}, "notes_on_the_results": {"notes": ["Band gap (CAM-B3LYP): 7.42 eV, indirect, from the zone-boundary point k = (0, 0, 1.5) to Γ. The least direct gap is 7.44 eV, at Γ. Spin–orbit coupling, which is left out, may narrow this gap. In our tests on 186 insulators with lead, pooled over methods from PBE and r²SCAN to hybrids and G₀W₀, it took 0.3 eV off the gap in the median, and up to 1.4. r²SCAN+rVV10's own gap is 4.20 eV, and direct. Here k is in the reciprocal axes of the conventional cell."]}, "run_times": {"this_calculation": ["CAM-B3LYP single point (22 atoms, 2×2×2 k-mesh): 58 s on 32 vCPUs (AMD EPYC)."]}}